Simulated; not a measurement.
{"formula": "Ca2FeTeO6", "space_group": "P-1", "property": "relaxed structure and formation energy", "method": {"name": "r²SCAN+U (U = 2.5 eV on Fe)", "program": "dft", "known_error": "On oxides and halides with a U in our tests, it missed measured formation enthalpies by 0.03 eV per atom and volumes by 1% on average. Its competing phases and elements may have used any of our builds. Put on one zero, their energies agreed within 0.13 meV per atom in nine of ten, but about one magnetic run in fifty ended in another state."}, "notes": ["A learned potential took the relaxation's first steps, and DFT finished it. No distortion of lower symmetry was looked for, except any that an order of spins or orbitals brings, so the crystal may be unstable against one.", "The values with spin–orbit coupling rest on a further run, with no atom moved and the spins started along c. All the others leave it out.", "The hull is built from a list of measured and predicted phases of these elements, in the same method. Most of those were relaxed by a learned potential and then loosely by DFT, which in a few left the potential's cell as it was.", "The energies of the metals with a U, and of O₂, F₂ and Cl₂, each have a shift that is fitted to measured formation enthalpies.", "A label such as O1 counts that element's sites, in the structure's order.", "The formation energy is relative to fcc Ca, Fe's fitted energy, trigonal Te and O₂'s fitted energy.", "Our list of phases has no other structure of this formula, so none was compared.", "Its gap is called direct or indirect in the zone of the magnetic cell, which is twice as large as the crystal's primitive cell and folds its bands.", "In our tests on oxides, the gap in r²SCAN with a U missed measured ones by 0.5 eV on average, and was about as often too wide as too narrow.", "r²SCAN+U can choose the wrong magnetic order, or give one to a crystal that really has none."], "caution": "Some of these results are doubtful; see the notes after them.", "structure": {"cell": {"a": 5.531, "b": 5.502, "c": 5.529, "alpha": 118.97, "beta": 91.73, "gamma": 118.85}, "sites": [["Ca", "2i", 0.2704, 0.5022, 0.7416], ["Fe", "1a", 0, 0, 0], ["Te", "1f", 0.5, 0, 0.5], ["O", "2i", 0.1653, 0.538, 0.2834], ["O", "2i", 0.309, 0.1098, 0.3111], ["O", "2i", 0.3334, 0.1224, 0.8023]], "relaxed_in": "r²SCAN+U (U = 2.5 eV on Fe)", "before_relaxation": {"source": "a calculated one from the Alexandria database", "space_group": "P-1", "cell": {"a": 5.576, "b": 5.577, "c": 5.604, "alpha": 119.22, "beta": 91.43, "gamma": 118.8}, "sites": [["Ca", "2i", 0.2728, 0.503, 0.7427], ["Fe", "1a", 0, 0, 0], ["Te", "1f", 0.5, 0, 0.5], ["O", "2i", 0.1631, 0.5382, 0.2817], ["O", "2i", 0.3123, 0.1138, 0.3128], ["O", "2i", 0.3321, 0.1251, 0.8034]]}}, "values": {"formation_energy_eV_per_atom": -2.28, "energy_above_hull_meV_per_atom": 56, "band_gap_eV": 1.79, "gap_is_direct": false, "least_direct_gap_eV": 1.83, "density_g_per_cm3": 4.93, "volume_Å3_per_atom": 12.1, "magnetic_order": "antiferromagnetic", "kind_of_order_is_decided_in_this_method": true, "net_moment_μB_per_formula_unit": 0.0, "formation_energy_with_spin_orbit_eV_per_atom": -2.273, "band_gap_with_spin_orbit_eV": 1.8, "dimensions_of_bonding": 3, "is_polar": false, "nearest_neighbours_Å": {"Te–O": 1.92, "Fe–O": 2.02, "Ca–O": 2.3}, "neighbours": {"Ca": "7 O at 2.30 to 3.00 Å [1 more O at 3.10 Å]", "Fe": "6 O (2 at 2.02, 2 at 2.16 and 2 at 2.20 Å) [FeO₆ octahedron, angles 86 to 94°]", "Te": "6 O (4 at 1.92 and 2 at 1.93 Å) [TeO₆ octahedron]", "O1": "1 Te at 1.92 Å, 1 Fe at 2.20 Å and 3 Ca (1 at 2.30, 1 at 2.70 and 1 at 3.00 Å)", "O2": "1 Te at 1.93 Å, 1 Fe at 2.02 Å (Te–O–Fe 155°) and 2 Ca at 2.42 and 2.43 Å", "O3": "1 Te at 1.92 Å, 1 Fe at 2.16 Å and 2 Ca at 2.38 and 2.44 Å"}, "shortest_distances_of_other_pairs_Å": {"Ca–Te": 3.31, "Ca–Fe": 3.32, "Ca–Ca": 3.74}, "lowest_mixture_of_other_formulas": [{"formula": "Ca3TeO6", "space_group": "R-3", "share_of_atoms": 0.5, "formation_energy_eV_per_atom": -2.709, "structure_is_by_analogy": true}, {"formula": "Fe2O3", "space_group": "R-3c", "share_of_atoms": 0.25, "formation_energy_eV_per_atom": -1.703, "structure_is_from": "the Materials Project"}, {"formula": "CaTeO3", "space_group": "P4_3", "share_of_atoms": 0.25, "formation_energy_eV_per_atom": -2.223}], "energy_above_that_mixture_meV_per_atom": 56}, "notes_on_the_results": {"notes": ["Through its 7 O, Ca shares edges with 4 Ca, 3 Fe and 3 Te, and corners with 2 Ca, 1 Fe and 1 Te. Through its 6 O, Fe shares edges with 6 Ca, and corners with 2 Ca and 6 Te. Through its 6 O, Te shares edges with 6 Ca, and corners with 2 Ca and 6 Fe.", "Occupations of the d shells' natural orbitals, out of 1 for each spin, with U = 2.5 eV on Fe: Fe, majority 1.00 × 3, 0.99, 0.98 and minority 0.98, 0.13, 0.07, 0.04 × 2.", "The electrons with a U may settle in several states, and this is the lowest that a search found in this cell."]}, "run_times": {"relaxation_and_ground_state": ["The learned potential PET-OMat, first guess at the structure, which DFT may not use (10 atoms): 8 s on 4 vCPUs (Intel Xeon).", "r²SCAN+U single point, 7 runs: from 9 s (10 atoms, 4×4×4 k-mesh, light settings) to 38 s (10 atoms, 100 k-points, spin-polarised) on 4 vCPUs (AMD EPYC), summing to 2.2 min.", "r²SCAN+U single point, 10 runs (spin-polarised): from 8 s (20 atoms, 32 k-points, light settings) to 39 s (20 atoms, 224 k-points) on 16 vCPUs (AMD EPYC), summing to 2.5 min.", "r²SCAN+U search for the lowest filling of the orbitals, 2 runs (spin-polarised, light settings): 14 s (20 atoms, 12 k-points) and 35 s (10 atoms, 3×3×3 k-mesh) on 4 vCPUs (AMD EPYC).", "r²SCAN+U relaxation (10 atoms, 4×4×4 k-mesh, spin-polarised, 8 steps): 17 s on 16 vCPUs (AMD EPYC).", "r²SCAN+U single point with band energies, 3 runs (20 atoms, spin-polarised): from 12 s (24 k-points, bands at 13 k-points) to 49 s (224 k-points, bands at 143 k-points) on 16 vCPUs (AMD EPYC), summing to 97 s.", "r²SCAN+U+SOC single point with band energies (20 atoms, 24 k-points, bands at 13 k-points): 77 s on 16 vCPUs (AMD EPYC).", "Together these used 1.7 vCPU-hours."]}}